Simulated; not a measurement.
{"formula": "Ba2AgO2F", "space_group": "R-3m", "property": "phonon spectrum", "method": {"name": "harmonic phonons by finite displacements in r²SCAN", "program": "The DFT code for the forces and phonopy 4.13 for the interpolation, with our own scripts for the force constants and sums", "known_error": "In our tests of r²SCAN on insulators without moments, the highest optical frequency at Γ, without any longitudinal shift, was typically 1.3% from the measured one (91 crystals) and the entropy at 298 K 1.2% (62), with nine in ten within about 6 and 4%, but one soft polar mode was 30% too low."}, "notes": ["The force constants are from frozen waves at 8 distinct wavevectors, on a superlattice that is at least 16 Å across.", "The LO–TO splitting is from Born charges and ε∞ found by perturbation theory with r²SCAN.", "The optical frequencies at Γ are without the shift of the longitudinal modes.", "The sums over the modes are given whether or not the crystal survives to each temperature, and leave out anharmonicity and thermal expansion.", "An instability between the calculated wavevectors could be missed, as could a weak one to a uniform strain.", "The Debye temperature is that of a Debye spectrum with the same mean frequency, and can lie far from the usual one, which rests on the sound waves.", "The dispersion's lines are in the reciprocal axes of the conventional cell, and run from Γ up to the wave that doubles the primitive cell. A point with * is interpolated, which is least sure for the lowest branches, and can make a real mode imaginary. At ζ = 0 the longitudinal modes have their shift for that direction.", "Wavevectors q are in the reciprocal axes of the conventional cell.", "The remaining notes are on the crystal's structure and ground state.", "r²SCAN puts Cu's and Ag's filled d levels too high, so such a compound's gap is typically 0.8 to 1.5 eV too narrow, and can close."], "structure": {"cell": {"a": 4.186, "c": 26.774}, "sites": [["Ag", "3a", 0, 0, 0], ["Ba", "6c", 0, 0, 0.2297], ["O", "6c", 0, 0, 0.0757], ["F", "3b", 0, 0, 0.5]], "relaxed_in": "r²SCAN", "starting_structure": "a calculated one from the Alexandria database"}, "values": {"has_imaginary_modes": false, "highest_frequency_cm-1": 585, "optical_frequencies_at_gamma_cm-1": [46, 46, 88, 88, 107, 118, 127, 127, 199, 276, 276, 303, 303, 529, 535], "highest_longitudinal_frequency_at_gamma_cm-1": 585, "frequencies_at_zone_boundary_cm-1": {"q = (0, 1/2, 1)": [15, 49, 60, 63, 63, 91, 94, 133, 145, 154, 160, 178, 263, 291, 355, 377, 480, 508], "q = (0, 0, 3/2)": [24, 24, 34, 34, 46, 80, 89, 89, 126, 126, 157, 251, 278, 278, 301, 301, 529, 585], "q = (1/2, 0, 1/2)": [41, 44, 67, 70, 78, 82, 92, 123, 133, 154, 163, 180, 264, 291, 365, 371, 483, 504]}, "dispersion_cm-1": {"(ζ, 0, 0)": {"ζ = 0": [0, 0, 0, 46, 46, 88, 92, 107, 118, 127, 166, 199, 276, 276, 303, 398, 529, 535], "ζ = 3/8*": [41, 47, 60, 69, 72, 88, 91, 126, 132, 151, 156, 173, 266, 292, 350, 385, 489, 508], "ζ = 3/4": [30, 38, 51, 53, 81, 91, 94, 111, 130, 130, 157, 172, 270, 297, 342, 371, 498, 534], "ζ = 9/8*": [27, 27, 42, 46, 55, 89, 90, 95, 127, 129, 160, 201, 277, 299, 303, 352, 515, 563], "ζ = 3/2": [15, 49, 60, 63, 63, 91, 94, 133, 145, 154, 160, 178, 263, 291, 355, 377, 480, 508]}, "(ζ, ζ, 0)": {"ζ = 0": [0, 0, 0, 46, 46, 88, 92, 107, 118, 127, 166, 199, 276, 276, 303, 398, 529, 535], "ζ = 1/6*": [39, 47, 56, 69, 73, 92, 92, 114, 131, 139, 157, 166, 272, 297, 338, 388, 499, 515], "ζ = 1/4": [45, 49, 65, 66, 80, 98, 100, 131, 136, 149, 154, 173, 274, 289, 355, 378, 482, 503], "ζ = 1/3*": [34, 46, 63, 76, 79, 101, 123, 126, 140, 151, 152, 176, 279, 280, 368, 368, 475, 501], "ζ = 1/2": [15, 49, 60, 63, 63, 91, 94, 133, 145, 154, 160, 178, 263, 291, 355, 377, 480, 508]}, "(0, 0, ζ)": {"ζ = 0": [0, 0, 0, 46, 46, 88, 88, 107, 127, 127, 146, 251, 276, 276, 303, 303, 529, 585], "ζ = 3/8*": [7, 7, 15, 45, 45, 89, 89, 103, 127, 127, 148, 251, 276, 276, 303, 303, 529, 585], "ζ = 3/4*": [14, 14, 29, 42, 42, 89, 89, 94, 127, 127, 152, 251, 277, 277, 302, 302, 529, 585], "ζ = 9/8*": [20, 20, 37, 37, 41, 85, 89, 89, 126, 126, 155, 251, 278, 278, 302, 302, 529, 585], "ζ = 3/2": [24, 24, 34, 34, 46, 80, 89, 89, 126, 126, 157, 251, 278, 278, 301, 301, 529, 585]}}, "density_of_states": {"bin_width_cm-1": 40, "percent_of_modes": [6, 20, 15, 20, 6, 0, 6, 6, 4, 6, 0, 1, 8, 2, 0]}, "mean_frequency_cm-1": 193, "mean_frequency_by_element_cm-1": {"Ag": 105, "Ba": 96, "O": 355, "F": 154}, "debye_temperature_of_the_mean_frequency_K": 371, "widest_gap_cm-1": 77, "branch_groups": [{"branches": 12, "range_cm-1": [0, 251], "kinetic_energy_percent": {"Ba": 48, "F": 24, "Ag": 23}}, {"branches": 4, "range_cm-1": [263, 398], "kinetic_energy_percent": {"O": 92}}, {"branches": 2, "range_cm-1": [475, 585], "kinetic_energy_percent": {"O": 90}}], "zero_point_energy_meV_per_atom": 36.0, "vibrational_free_energy_meV_per_atom": {"50 K": 35, "100 K": 29, "200 K": 7, "298 K": -25, "600 K": -166, "1000 K": -411}, "vibrational_entropy_J_per_K_mol_atoms": {"50 K": 6.4, "100 K": 14.8, "200 K": 27.3, "298 K": 35.9, "600 K": 52.4, "1000 K": 64.9}, "isochoric_heat_capacity_J_per_K_mol_atoms": {"50 K": 9.2, "100 K": 15.2, "200 K": 20.5, "298 K": 22.5, "600 K": 24.3, "1000 K": 24.7}, "isochoric_specific_heat_at_298_K_J_per_g_K": 0.312, "mean_on_site_force_constant_N_per_m": {"Ag": 155, "Ba": 102, "O": 133, "F": 29}, "rms_displacement_along_one_axis_at_298_K_Å": {"Ag": 0.148, "Ba": 0.126, "O": 0.136, "F": 0.165}, "rms_displacement_along_one_axis_at_0_K_Å": {"Ag": 0.049, "Ba": 0.042, "O": 0.064, "F": 0.08}, "rms_displacement_by_axis_at_298_K_Å": {"Ag": {"c": 0.144, "perpendicular to c": 0.151}, "Ba": {"c": 0.152, "perpendicular to c": 0.111}, "O": {"c": 0.152, "perpendicular to c": 0.127}, "F": {"c": 0.142, "perpendicular to c": 0.176}}}, "ground_state": {"method": "r²SCAN", "program": "dft", "energy_above_hull_meV_per_atom": 50, "magnetic_order": "none"}, "notes_on_the_results": {"notes": ["The zone's boundary is listed only where a wave doubles the cell. The softest mode there has 48% of its kinetic energy on Ba and 37% on Ag."]}, "run_times": {"this_property": ["r²SCAN single point, 26 runs: from 6 s (6 atoms, 128 k-points) to 29 s (12 atoms, 64 k-points) on 4 vCPUs (AMD EPYC), summing to 7.6 min.", "r²SCAN single point, 23 runs (24 atoms, 32 k-points): 13 to 20 s each on 16 vCPUs (AMD EPYC), summing to 5.8 min.", "r²SCAN DFPT permittivity and Born charges with their ground state (6 atoms, 100 k-points, further k-points of its own for the field's response): 12 s on 4 vCPUs (AMD EPYC).", "phonopy, phonon spectrum and thermal properties from given force constants (6 atoms): 2 s on 4 vCPUs (Intel Xeon).", "phonopy, phonon density of states from given force constants (6 atoms): 2 s on 4 vCPUs (Intel Xeon).", "phonopy, phonon dispersion from given force constants (6 atoms): 1 s on 4 vCPUs (Intel Xeon).", "Together these used 2.1 vCPU-hours."]}}